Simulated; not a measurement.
{"formula": "BaSm2Se4", "space_group": "Pnma", "property": "dielectric response", "method": {"name": "r²SCAN perturbation theory for the field, and r²SCAN+rVV10 finite displacements for the vibrations, at 0 K", "program": "our DFT code", "known_error": "In our tests against measurements, in r²SCAN, electronic permittivities of main-group and closed-shell compounds were typically 4% too high (65 crystals), and static ones under 20 were 4% off (85, mostly measured at room temperature), but no tested crystal had 4f in the core without being an oxide."}, "notes": ["The indices and the reflectance, at normal incidence, hold well below the gap and above the vibrations, and the polarisability is by Clausius and Mossotti's relation. A single permittivity is a mean over directions, and the single index and the reflectance follow from the mean electronic permittivity. The principal indices are listed lowest first, and the birefringence is their spread.", "Tensors have x along a and y in the plane of a and b, and a Born tensor is that of the atom at its site's listed position, with a row for each direction of the field. An element's sites are numbered in the structure's order.", "The listed frequencies are harmonic, at Γ and transverse, with each degenerate set given once. Stability away from Γ wasn't calculated.", "The remaining notes are on the crystal's structure and ground state.", "Sm is calculated as trivalent, with its 4f electrons held in the core, so their moment and levels are left out. Its PAW file is pslibrary's, regenerated with an added f projector that was set by agreement with VASP.", "Sm's empty 4f level may really lie below the conduction band, and narrow the gap.", "The gap in r²SCAN+rVV10 is typically 20 to 30% too narrow, by our tests."], "caution": "The crystal's structure or ground state is in some doubt; see the notes after the results.", "structure": {"cell": {"a": 12.771, "b": 4.26, "c": 15.315}, "sites": [["Ba", "4c", 0.2438, 0.25, 0.1624], ["Sm", "4c", 0.0722, 0.25, 0.3927], ["Sm", "4c", 0.0772, 0.25, 0.8984], ["Se", "4c", 0.0823, 0.25, 0.5801], ["Se", "4c", 0.2905, 0.25, 0.8292], ["Se", "4c", 0.3687, 0.25, 0.5237], ["Se", "4c", 0.4804, 0.25, 0.2826]], "relaxed_in": "r²SCAN+rVV10", "starting_structure": "a calculated one from the Materials Project"}, "values": {"static_permittivity": 15.6, "electronic_permittivity": 6.37, "ionic_permittivity": 9.23, "refractive_index": 2.52, "principal_refractive_indices": [2.474, 2.538, 2.557], "birefringence": 0.083, "reflectance_below_the_gap": 0.187, "electronic_polarisability_Å3_per_formula_unit": 31.9, "static_permittivity_tensor": [[14.8, 0, 0], [0, 16.5, 0], [0, 0, 15.4]], "electronic_permittivity_tensor": [[6.12, 0, 0], [0, 6.54, 0], [0, 0, 6.44]], "born_charges_e": [{"site": "Ba", "mean": 2.73, "tensor": [[2.96, 0, 0.01], [0, 2.46, 0], [0.11, 0, 2.77]]}, {"site": "Sm1", "mean": 4.06, "tensor": [[3.45, 0, -0.27], [0, 4.36, 0], [-0.11, 0, 4.37]]}, {"site": "Sm2", "mean": 3.95, "tensor": [[3.52, 0, -0.46], [0, 4.57, 0], [-0.28, 0, 3.75]]}, {"site": "Se1", "mean": -2.62, "tensor": [[-2.43, 0, -0.09], [0, -2.9, 0], [0.09, 0, -2.54]]}, {"site": "Se2", "mean": -2.71, "tensor": [[-3.08, 0, -0.12], [0, -2.93, 0], [-0.11, 0, -2.13]]}, {"site": "Se3", "mean": -2.67, "tensor": [[-2.35, 0, 0.07], [0, -2.9, 0], [0.01, 0, -2.76]]}, {"site": "Se4", "mean": -2.73, "tensor": [[-2.07, 0, 0.48], [0, -2.68, 0], [0.63, 0, -3.45]]}], "infrared_active_frequencies_cm-1": [37, 43, 44, 51, 59, 76, 77, 82, 87, 91, 95, 99, 109, 110, 124, 125, 127, 131, 133, 135, 139, 143, 150, 152, 160, 160, 173, 176, 182, 189, 201, 202], "permittivity_that_each_adds": [0.21, 0.01, 0.06, 0.01, 0.07, 0.16, 0.01, 0.1, 0.06, 0.55, 0.42, 0.39, 0.09, 0.01, 0.14, 0.02, 0.93, 2.29, 0.86, 0.78, 0.12, 0.02, 0.16, 0.79, 0.57, 0.32, 0.0, 0.02, 0.0, 0.0, 0.01, 0.06], "other_optical_frequencies_cm-1": [31, 40, 46, 46, 50, 56, 57, 60, 61, 65, 68, 70, 71, 72, 75, 85, 89, 95, 98, 105, 109, 113, 114, 124, 130, 130, 131, 131, 133, 134, 134, 136, 137, 137, 139, 142, 143, 143, 144, 144, 145, 159, 163, 166, 175, 181, 189, 203, 209], "highest_polar_longitudinal_frequency_cm-1": 219}, "ground_state": {"method": "r²SCAN+rVV10", "program": "our DFT code", "energy_above_hull_meV_per_atom": 0, "magnetic_order_without_4f_moments": "none"}, "notes_on_the_results": {"notes": ["Of the 9.23 that the ions add to the mean permittivity, 2.29 comes from the vibration at 131 cm⁻¹ (kinetic energy 71% Se and 22% Sm), 0.93 from that at 127 cm⁻¹ (74% Se and 23% Sm) and 0.86 from that at 133 cm⁻¹ (85% Se and 15% Sm). The lowest vibration that adds 0.1 or more is at 37 cm⁻¹ (52% Sm and 43% Se), and adds 0.21. The polar vibrations' mean frequency, weighted by what each adds and taken over inverse squares, is 107 cm⁻¹.", "The lowest optical vibration's kinetic energy is 47% Sm, 39% Se and 14% Ba, and the highest one's 74% Se and 22% Sm.", "The structure's symmetry forbids piezoelectricity.", "The remaining notes are on the crystal's structure and ground state.", "Learned potentials relaxed some other structures of this formula and put them higher, and DFT didn't calculate them, so one may still be lower."]}, "run_times": {"this_property": ["Our DFT code, r²SCAN+rVV10 finite-difference Γ-point phonons with their ground state (28 atoms, 20 k-points): 11 min on 16 vCPUs (AMD EPYC).", "Our DFT code, r²SCAN DFPT permittivity and Born charges with their ground state (28 atoms, 20 k-points, 192-point k-mesh for the field's response in a reduced basis): 24 min on 16 vCPUs (Intel Xeon).", "Together these used 9.2 vCPU-hours."]}}